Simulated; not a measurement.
{"formula": "CrMnFeAl", "space_group": "R3m", "property": "plasma frequency and Fermi velocity", "method": {"name": "r²SCAN", "program": "The DFT code and BoltzTraP2 26.3.1", "known_error": "In our tests on 28 metals, its plasma frequencies missed the measured ones by 13% in the median and were mostly too high, most of all in the magnets Fe and FeSn, at 1.7 and 2.6 times the measured."}, "notes": ["BoltzTraP2 interpolated the bands from 512 irreducible k-points. The sums over the Fermi surface are at 300 K, without spin–orbit coupling. The plasma frequency is Drude's, unscreened. All electrons are taken to have one mean free path λ, which isn't calculated. Correlations that make electrons heavier are left out.", "These are the figures of the magnetic order that is given, and can change much with that order.", "The remaining notes are on the crystal's structure and ground state.", "r²SCAN puts the magnetic metals Cr, Fe and Co too low in energy beside many of their compounds, so one that has been made can seem unstable, most of all where that element is among its competing phases.", "r²SCAN can give a metal moments that are too large, or that the real one lacks, and can choose the wrong order."], "caution": "The crystal's structure or ground state is in some doubt; see the notes after the results.", "structure": {"cell": {"a": 4.186, "c": 10.203}, "sites": [["Cr", "3a", 0, 0, 0], ["Mn", "3a", 0, 0, 0.2636], ["Fe", "3a", 0, 0, 0.7729], ["Al", "3a", 0, 0, 0.5136]], "relaxed_in": "r²SCAN", "starting_structure": "a calculated one from the Open Quantum Materials Database"}, "values": {"plasma_frequency_eV": 2.11, "rms_fermi_velocity_1e5_m_per_s": 2.07, "resistivity_times_mean_free_path_1e-16_ohm_m2": 26.1, "lowest_plasma_frequency_eV": 0.88, "highest_plasma_frequency_eV": 2.51, "resistivity_times_mean_free_path_along_best_axis_1e-16_ohm_m2": 19.0, "resistivity_times_mean_free_path_along_worst_axis_1e-16_ohm_m2": 99.3}, "ground_state": {"method": "r²SCAN", "program": "dft", "energy_above_hull_meV_per_atom": 160, "magnetic_order": "antiferromagnetic"}, "notes_on_the_results": {"notes": ["The plasma frequency is 2.51 eV in the ab plane and 0.88 along c, with a root mean square of 2.11. On their own k-mesh, these sums have 0.51 states per eV and atom at the Fermi level.", "The resistivity times λ is 19.0 × 10⁻¹⁶ Ω m² in the ab plane and 99.3 along c, with a harmonic mean of 26.1.", "The remaining notes are on the crystal's structure and ground state.", "The crystal's relaxation began in space group F-43m with 4 atoms in the primitive cell, and didn't keep that symmetry.", "Against the structure on which the magnetic orders were first compared, the lowest one's relaxation strains the crystal by up to 1.5% and shifts atoms by up to 0.13 Å."]}, "run_times": {"this_property": ["r²SCAN single point with band energies, 5 runs (8 atoms, 864 k-points, spin-polarised): from 13 s (bands at 98 k-points) to 31 s (bands at 512 k-points) on 16 vCPUs (AMD EPYC), summing to 1.8 min.", "BoltzTraP2, band interpolation and Boltzmann transport, 3 runs (8 atoms, 10 bands): from 6 s (98 irreducible k-points) to 9 s (512 irreducible k-points) on 4 vCPUs (AMD EPYC), summing to 21 s.", "Together these used 30 vCPU-minutes."]}}